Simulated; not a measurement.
{"formula": "C28H26Mn2N4O10", "space_group": "P-1", "property": "surface energy and band edges", "of": {"face": "(0 1 1)", "termination": "H (out of CH), with 2 H (out of C3H3O) at 0.49 Å, 2 H at 0.71 Å, half a plane of C at 1.02 Å, C3HO (out of C3H3O) at 1.50 Å, H at 1.74 Å, C (out of CH) at 1.97 Å and CHNO at 2.57 Å beneath it as cut"}, "method": {"name": "r²SCAN+rVV10 on a slab, with HSE06 for the band edges that are marked so", "program": "dft", "known_error": "Magnets with a gap are untested, and on ten faces of other crystals ionisation energies were on average 0.8 eV too low in r²SCAN and 0.4 eV off in HSE06, and up to 1.7 and 1.1 too low."}, "notes": ["The slab was started in the crystal's magnetic order, and no other was tried at the face.", "Layers, chains or molecules can stay where the learned potential left them, with forces under the limit, so the outer atoms' moves are unsure.", "The moments are sizes, for each element's outermost atoms, however deep those lie. Each is within a sphere whose radius is about 0.4 of its atom's shortest bond, so a change in that bond at the face changes the value by that alone.", "The cut isn't flat, but goes round some atoms.", "The cut breaks only hydrogen bonds, 2.1 H···O (1.73 Å) per nm², for the two new faces together.", "The slab's atoms weren't shaken in DFT, so any distortion that orders the orbitals at the face may have been missed. In our tests with a U on six faces whose ions have a choice of orbitals, shaking lowered two surface energies, by 12 and 23%.", "The slab is bare and stoichiometric. A learned potential (PET-OMat) chose its cut and starting positions, from which r²SCAN+rVV10 relaxed it, with its middle held. A reconstruction may have been missed.", "The remaining notes are on the crystal's structure and ground state.", "Without a U, the gap in r²SCAN+rVV10 of a compound with moments on an open d shell can be several times too narrow.", "r²SCAN+rVV10 can choose the wrong magnetic order, or give one to a crystal that really has none."], "caution": "Some of these results are doubtful; see the notes after them.", "structure": {"cell": {"a": 7.525, "b": 9.782, "c": 10.409, "alpha": 77.48, "beta": 67.97, "gamma": 67.88}, "sites": [["N", "2i", 0.1022, 0.0763, 0.1817], ["N", "2i", 0.3926, 0.8396, 0.0638], ["H", "2i", 0.0795, 0.8169, 0.6404], ["H", "2i", 0.167, 0.5847, 0.025], ["H", "2i", 0.1004, 0.206, 0.8543], ["H", "2i", 0.1364, 0.4902, 0.6725], ["H", "2i", 0.1565, 0.3711, 0.4172], ["H", "2i", 0.1613, 0.0825, 0.4812], ["H", "2i", 0.265, 0.5933, 0.7641], ["H", "2i", 0.3081, 0.5081, 0.5052], ["H", "2i", 0.2925, 0.4149, 0.1644], ["H", "2i", 0.314, 0.0221, 0.7653], ["H", "2i", 0.38, 0.9517, 0.4539], ["H", "2i", 0.4337, 0.2091, 0.3266], ["H", "2i", 0.4127, 0.369, 0.9109], ["Mn", "2i", 0.2645, 0.8682, 0.2862], ["C", "2i", 0.0484, 0.6706, 0.3841], ["C", "2i", 0.0431, 0.8079, 0.7525], ["C", "2i", 0.091, 0.6779, 0.9655], ["C", "2i", 0.0743, 0.4236, 0.5145], ["C", "2i", 0.0603, 0.2031, 0.9657], ["C", "2i", 0.1445, 0.683, 0.822], ["C", "2i", 0.1542, 0.0809, 0.0425], ["C", "2i", 0.2216, 0.4371, 0.5754], ["C", "2i", 0.313, 0.9484, 0.9772], ["C", "2i", 0.3732, 0.2896, 0.6047], ["C", "2i", 0.3756, 0.934, 0.8355], ["C", "2i", 0.4017, 0.3102, 0.1265], ["C", "2i", 0.4809, 0.197, 0.2165], ["C", "2i", 0.4686, 0.2863, 0.987], ["O", "2i", 0.0502, 0.7815, 0.431], ["O", "2i", 0.1468, 0.6372, 0.2632], ["O", "2i", 0.2472, 0.9892, 0.4387], ["O", "2i", 0.389, 0.1772, 0.5564], ["O", "2i", 0.4755, 0.2912, 0.6776]], "relaxed_in": "r²SCAN+rVV10", "starting_structure": "a measured one from the Crystallography Open Database", "slab": {"atoms": 210, "thickness_A": 20.7, "surface_cell": {"a": 7.52, "b": 12.64, "gamma": 91.0}}}, "values": {"surface_energy_J_per_m2": 0.17, "ionisation_energy_eV": 3.99, "electron_affinity_eV": 2.85, "ionisation_energy_hse06_eV": 5.15, "electron_affinity_hse06_eV": 2.46, "gap_at_face_eV": 1.14, "tensile_surface_stress_averaged_over_directions_N_per_m": 0.2, "outer_atoms_move_out_from_slab_middle_A": {"H": 0.01}, "moment_within_spheres_of_topmost_atoms_μB": {"Mn": 4.12}, "their_moment_within_spheres_in_the_crystal_μB": {"Mn": 4.06}}, "ground_state": {"method": "r²SCAN+rVV10", "program": "dft", "energy_above_hull_meV_per_atom": 168, "magnetic_order": "ferromagnetic", "kind_of_order_is_decided_in_this_method": false}, "notes_on_the_results": {"notes": ["Relaxing moves H atoms by up to 1.4 Å, so the values are of a face that has rearranged, and may no longer end as it was cut.", "The remaining notes are on the crystal's structure and ground state.", "The magnetic order is undecided, since the lowest states are too close to rank with confidence."]}, "run_times": {"this_property": ["The learned potential PET-OMat, first guess at the structure, which DFT may not use (70 atoms): 32 s on 4 vCPUs (AMD EPYC).", "The learned potential PET-OMat, screening and relaxations of candidate slabs, 6 runs: from 10 s (at most 96 atoms) to 19 min (at most 200 atoms, 8 faces) on 16 vCPUs (Intel Xeon), summing to 38 min.", "r²SCAN+rVV10 relaxation in a fixed cell, 6 runs (spin-polarised, cell with vacuum): from 1.7 min (140 atoms, 4 k-points, 15 steps) to 7.0 min (210 atoms, 6 k-points, 17 steps) on 16 vCPUs (AMD EPYC), summing to 24 min.", "r²SCAN+rVV10 single point, 12 runs (spin-polarised): from 19 s (70 atoms, 24 k-points) to 2.2 min (210 atoms, 9 k-points, cell with vacuum) on 16 vCPUs (AMD EPYC), summing to 12 min.", "r²SCAN+rVV10 single point with band energies, 4 runs (spin-polarised): from 13 s (70 atoms, 12 k-points, bands at 1 k-point) to 4.2 min (210 atoms, 9 k-points, bands at 14 k-points, cell with vacuum) on 16 vCPUs (AMD EPYC), summing to 11 min.", "HSE06 single point with band energies (70 atoms, 12 k-points, bands at 2 k-points, spin-polarised): 44 s on 32 vCPUs (AMD EPYC).", "HSE06 single point, 2 runs (140 atoms, spin-polarised, cell with vacuum): 2.2 min (2 k-points) and 4.7 min (4 k-points) on 16 vCPUs (AMD EPYC).", "Together these used 25 vCPU-hours.", "These runs were for 3 cuts of its faces together."]}}